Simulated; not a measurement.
{"formula": "SrMg2Ag3", "space_group": "Cmcm", "property": "orbital make-up of the electronic states", "method": {"name": "r²SCAN, with Löwdin's projections of the states", "program": "our DFT code", "known_error": "In our tests on 61 crystals, our DFT code and VASP agreed within 0.05 eV on a centre and 1 point on a share nine times in ten, but another choice of orbitals often changes a share by 10 to 60% of itself, and typically moves a centre by 0.1 eV, or by 0.3 for an early metal's d and 0.7 for a metal's p."}, "notes": ["Our DFT code projects the states on free atoms' orbitals, made orthogonal by Löwdin's method, and our own script averages over energy, so counts and shares are approximate.", "A shell's centre is the mean energy of the middle 80% of its filled states, over all its element's atoms, and its marks are the means around their 10% and 90% points. Its count includes its share of the bonds, so a formally empty shell has one too.", "Energies are from the Fermi level, and states are counted down to −12 eV. A shell may have gaps between its marks, so its centre is a mean and needn't be a level. Weight in a distant band can pull a mark far out, and the centre too.", "Densities of states are of both spins, and are converged to about 5%, except beside narrow peaks and in dips. Those at the Fermi level are averaged over about 0.1 eV, so beside a steep edge they take in its tail.", "The empty d shell of Sr is projected on for the shares, and not for the counts.", "The d shell of Sr is wide enough to take in part of the neighbours' states, so its weight at the Fermi level can be too high."], "caution": "Some of these results are doubtful; see the notes after them.", "structure": {"cell": {"a": 10.851, "b": 9.179, "c": 5.788}, "sites": [["Sr", "4c", 0, 0.201, 0.25], ["Mg", "8e", 0.2822, 0, 0], ["Ag", "4c", 0, 0.5647, 0.25], ["Ag", "8g", 0.1904, 0.768, 0.25]], "relaxed_in": "r²SCAN", "starting_structure": "a calculated one from the Alexandria database"}, "values": {"filled_shells": {"Ag 4d": {"electrons_per_atom": 9.9, "centre_eV": -5.11, "lower_mark_eV": -5.9, "upper_mark_eV": -4.4}}, "states_at_the_fermi_level_per_eV_per_atom": 0.43, "mean_states_per_eV_per_atom_in_ranges_from_the_fermi_level": {"−1.5 to 0 eV": 0.35, "−0.3 to 0 eV": 0.39, "0 to 0.3 eV": 0.45, "0 to 1.5 eV": 0.45}, "shares_at_the_fermi_level_percent": {"Sr 4d": 27, "Ag 4d": 3, "the rest": 70}, "states_at_the_fermi_level_per_eV_per_atom_of_its_element": {"Sr 4d": 0.7, "Ag 4d": 0.028}}, "ground_state": {"method": "r²SCAN", "program": "our DFT code", "energy_above_hull_meV_per_atom": 55, "magnetic_order": "none"}, "notes_on_the_results": {"notes": ["Within 1.5 eV of the Fermi level the density of states, per eV and atom and averaged over about 0.1 eV, is highest (0.50) at +0.55 eV. Within 1.5 eV of the Fermi level it is lowest (0.27) at the lower end of that range.", "The rest of the states lies in shells that aren't named, such as most elements' outer s, or in no orbital, as between the atoms. At the Fermi level it is so large that the named shells are a poor description. Most metals' empty p shells aren't projected on, so their neighbours' counts and shares take in part of that weight."]}, "run_times": {"this_property": ["Our DFT code, r²SCAN single point with density of states, 2 runs (12 atoms, 150 k-points, 1,200-point k-mesh for the density of states): 57 to 72 s each on 16 vCPUs (Intel Xeon).", "Of these, the runs added for the analysis of the shells (methods run: r²SCAN) used 15 vCPU-minutes.", "Of these, the runs added for the analysis of the Fermi level (methods run: r²SCAN) used 19 vCPU-minutes.", "A calculation may also rest on runs that weren't added for it."]}}